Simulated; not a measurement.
{"formula": "HfPdCuSi2", "space_group": "I-4m2", "property": "optical response and colour of a metal", "method": {"name": "r²SCAN", "program": "dft", "known_error": "In our tests on 21 metals, its reflectance near 633 nm missed the measured one by 4 percentage points in the median, but by 19 to 28 in copper, TiN and AuAl₂, and in an earlier test by 38 in VN."}, "notes": ["The spectrum is that of independent particles, without local fields or spin–orbit coupling. The free electrons' damping isn't calculated, but taken as 0.1 eV. The transitions between bands are smeared by 0.1 eV, and their lifetimes, which would smooth peaks and dips, are left out.", "A reflectance is a flat surface's at normal incidence, and the colour is that of its mirror reflection in daylight. They and ε are means over polarisations. The film is free-standing and has that mean ε, and the sunlight is AM1.5G. The sphere is far smaller than the wavelength, and a value for a range is a mean over photon energy. The dip is the lowest clear local minimum from 390 to 750 nm, and its place is only rough.", "r²SCAN puts the filled d bands of Cu too high, so any transitions from them begin too low, in a true metal by some tenths of an eV.", "The lowest plasmon is taken as the first energy at which ε₁ rises through zero with an ε₂ under 2, or under 5 if that zero is sharp. The strongest peak of energy loss can lie far higher. Over 8 eV ε₁ often grazes zero, so the plasmon can be many eV wide, and another zero could have counted. Its energy hasn't been tested against measurement."], "structure": {"cell": {"a": 3.778, "c": 10.363}, "sites": [["Hf", "2a", 0, 0, 0], ["Pd", "2c", 0, 0.5, 0.25], ["Cu", "2d", 0, 0.5, 0.75], ["Si", "4e", 0, 0, 0.3906]], "relaxed_in": "r²SCAN", "starting_structure": "a calculated one, made by putting other elements into a structure from the Materials Project or the Crystallography Open Database and relaxing it with the learned potential PET-OMat"}, "values": {"unscreened_plasma_energy_of_free_electrons_eV": 4.55, "polarisation_of_plasmon_and_onset": "none, as they are those of the mean ε", "lowest_plasmon_eV": 18.16, "interband_onset_eV": null, "reflectance_percent": {"450 nm": 50, "550 nm": 52, "633 nm": 50, "650 nm": 48}, "permittivity_at_633_nm": {"ε1": 7.8, "ε2": 20}, "dip_in_reflectance": {"wavelength_nm": 700, "reflectance_percent": 46}, "interband_ε2": {"0.5 eV": 74, "0.75 eV": 43, "1 eV": 20, "1.25 eV": 15, "1.5 eV": 16, "2 eV": 21, "3 eV": 13, "5 eV": 10}, "colour_CIELAB": {"L*": 77, "a*": -1, "b*": 2, "C*": 2}, "sunlight_absorbed_by_an_opaque_piece_percent": 45, "daylight_through_a_10_nm_film_percent": 22, "width_of_hyperbolic_range_eV": 0.0, "absorption_of_a_small_sphere_in_water_um2_per_um3": {"400 to 700 nm": 14, "700 to 1350 nm": 7.0}, "mean_interband_ε2_from_800_to_2500_nm": 31}, "ground_state": {"method": "r²SCAN", "program": "dft", "energy_above_hull_meV_per_atom": 10, "magnetic_order": "none"}, "notes_on_the_results": {"notes": ["The free electrons' plasma energy is 4.55 eV (4.5 across c and 4.6 along c). The mean ε₁ first rises through zero at 1.32 eV, but with an ε₂ of 16 that is too damped to count as a plasmon. The lowest zero that is sharp, or has little loss, is the plasmon at 18.16 eV.", "Up to 8 eV, the mean ε₂ of the transitions between bands has local peaks of 75 at 0.6 eV and 21 at 2.1 eV. It is already over 1 at 0.3 eV, the lowest energy that is looked at, so no onset is given. A clear window, in which it stays under 1 just above the plasmon, is looked for only where the plasmon lies under 5 eV.", "At 633 nm, depending on the polarisation, it reflects 51% across c and 48% along c, a contrast of 3 points.", "The absorption of a small sphere of it in water has no strong, clear peak between 0.5 and 5 eV, but rises to 43 μm² per μm³ by 5 eV. The sphere's plasmon needs ε₁ near −3.5 and a small ε₂.", "From 3.60 eV to 4.35 eV, ε₁ is negative for one polarisation and positive for another, and that is the widest of several such stretches. But to count as hyperbolic it has to be larger in size than ε₂ in both, and no such range is 0.05 eV wide. Within that stretch it comes nearest at 3.84 eV, where ε is −2.0 + 12i across c and 2.0 + 10i along c."]}, "run_times": {"this_property": ["r²SCAN single point with independent-particle optics (5 atoms, 864 k-points, 70 bands, k·p interpolation between the k-points): 54 s on 4 vCPUs (AMD EPYC)."]}}